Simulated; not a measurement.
{"formula": "Y6NiTe5", "space_group": "C2/m", "property": "electric field gradients and quadrupole couplings", "method": {"name": "r²SCAN+rVV10", "program": "our DFT code", "known_error": "In our tests on 74 crystals, 83 quadrupole couplings of various elements lay typically 10% from the measured ones, and within 25% four times in five, though small ones can be far off."}, "notes": ["The gradients are for atoms at rest. Vzz is the tensor's principal value of largest size. A coupling is the size of eQVzz/h, for the isotope's tabulated quadrupole moment Q (Stone, IAEA, INDC(NDS)-0833, 2021). A site's number counts its element's sites in the structure's order.", "Spin–orbit coupling is left out, which can move the gradients at and beside Te. In our tests it moved some heavy elements' by next to nothing, and Bi's in Bi₂Se₃ by over half.", "The gradient at Ni is less sure than the known error says. In our repeats of gradients over 0.3 × 10²¹ V/m² that passed our other checks, our DFT code's and VASP's sizes differed by over a quarter at 17 of 48 sites of Ni and 12 of 44 of Ir, against 4% of all others."], "caution": "Some of these results are doubtful; see the notes after them.", "structure": {"cell": {"a": 7.519, "b": 12.963, "c": 7.459, "beta": 109.54}, "sites": [["Y", "4i", 0.2136, 0, 0.77], ["Y", "8j", 0.2177, 0.1456, 0.2203], ["Ni", "2a", 0, 0, 0], ["Te", "2d", 0, 0.5, 0.5], ["Te", "4g", 0, 0.3356, 0], ["Te", "4h", 0, 0.1813, 0.5]], "relaxed_in": "r²SCAN+rVV10", "starting_structure": "a guess, made by putting other elements into another crystal's structure, and relaxing or resizing it with learned potentials"}, "values": {"sites": {"Y1": {"Vzz_1e21_V_per_m2": -4.28, "asymmetry": 0.07}, "Y2": {"Vzz_1e21_V_per_m2": -3.9, "asymmetry": 0.08}, "Ni": {"Vzz_1e21_V_per_m2": -1.55, "asymmetry": 0.18, "Vzz_axis": "towards a neighbouring Y", "isotope": "61Ni", "quadrupole_coupling_size_MHz": 6.09, "highest_NQR_line_MHz": 3.06}, "Te1": {"Vzz_1e21_V_per_m2": 10.1, "asymmetry": 0.54}, "Te2": {"Vzz_1e21_V_per_m2": -2.55, "asymmetry": 0.29}, "Te3": {"Vzz_1e21_V_per_m2": -6.05, "asymmetry": 0.16}}}, "ground_state": {"method": "r²SCAN+rVV10", "program": "our DFT code", "energy_above_hull_meV_per_atom": 0, "magnetic_order": "none"}, "notes_on_the_results": {"notes": ["At Ni, a coarser mesh of k-points changes the gradient by 9%.", "By Löwdin's projections, Ni's d orbitals hold 8.73 electrons, and dxy + dx²−y² − (dxz + dyz)/2 − dz² is 0.00, with z along the axis of Vzz. These counts move charge from anions to cations, so they compare only between sites with like neighbours, and to about 0.03 electron. A positive imbalance makes Vzz more positive, but uneven p orbitals, which aren't counted, often outweigh it.", "At Y1, Y2, Te1, Te2 and Te3, a coarser mesh of k-points may change the gradient by up to a quarter, or by 0.04 × 10²¹ V/m² where it is small."]}, "run_times": {"this_property": ["Our DFT code, r²SCAN+rVV10 single point with electric field gradients, 2 runs (12 atoms): 24 s (288 k-points) and 34 s (576 k-points) on 16 vCPUs (AMD EPYC).", "Our DFT code, r²SCAN+rVV10 single point (12 atoms, 288 k-points): 28 s on 16 vCPUs (AMD EPYC).", "Together these used 23 vCPU-minutes."]}}